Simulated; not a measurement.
{"subject": "A step of wet etching: the Si–O bond of Si(CH₃)₃–OSiH₃, attacked in water by H₃PO₄, with 3 further water molecules", "context": "The cluster is a free molecule that stands for one site of a low-k organosilicate, with no lattice to hold it. The etchant is met in hot phosphoric acid. Clusters and etchants are crossed systematically, so this needn't be a workable etch, and one step's rate isn't a film's etch rate.", "cluster_smiles": "C[Si:1](C)(C)[O:2][SiH3]", "etchant_smiles": "[OH:3]P(O)(O)=O", "numbered_atoms": "1 is the centre, 2 leaves it, and 3 or an atom like it attacks. Protons on N, O, S and halogens are free to move, so the names are of the starting forms.", "total_charge": 0, "method": {"search": "A learned potential (OrbMol-v2), with a correction for the solvent that we fitted to DFT, searched at random for the complexes, intermediates and saddles, with protons passing directly or by way of the other molecules. It kept only paths on which the named etchant breaks the named bond, though a water may bind the centre too, and which leave the cluster's other bonds whole. So an attack by another of the molecules, on another bond or on a capping group may be faster. Most of that search ran on a quicker network that we taught to copy the potential, which then refined the lowest. All structures are closed shells, so no path by way of radicals, or of the solid's own electrons and holes, was searched.", "structures_and_vibrations": "B3LYP-D4 in PySCF, in a C-PCM continuum of water with SMD's radii (but at least 2 Å for metals), then converged the lowest candidates, followed each saddle downhill to both its ends by relaxations in short steps, and gave the vibrations, by differences of its forces. Its basis is def2-SVP on H to F, and def2-TZVP on heavier atoms without the main groups' f functions, with diffuse functions on N, chalcogens and halogens. Every structure, vibration and energy here is from DFT or beyond. ", "energies": "Final energies are single points by PySCF, in the def2-TZVPD basis with density fitting, in SMD's continuum of water at 25 °C, with SMD18's radii for Br and I and at least 2 Å for each metal. Elements past Kr have def2's scalar-relativistic core potentials, and there is no other relativity, no spin–orbit coupling and no counterpoise correction. The second continuum is C-PCM, with 1.2 times the van der Waals radii (1.32 Å for H, and at least 2.4 Å for metals) and no surface tensions. The values in a vacuum are on the same structures. There most ions with two or more negative charges don't bind their last electrons, which only the basis holds in. CCSD(T) is a composite estimate of its basis limit in a vacuum, with ωB97M-V's solvation energy added: Hartree–Fock in quadruple zeta, MP2's correlation extrapolated from triple and quadruple zeta (both by PySCF), and Psi4's DLPNO-CCSD(T) less its local MP2 in triple zeta, with its normal cut-offs, but for a tight one on pairs and looser ones on triples. The bases are jun-cc-pV(n+d)Z for H, B to F and Al to Cl, cc-pwCVnZ for the d block, and aug-cc-pwCVnZ less its highest diffuse shell for the heavier p block, with core potentials from Cu on. The d block's outer cores and the heavier p block's d shells are correlated, and other cores are frozen. On 14 small reactions of ours, the local approximation was 0.014 eV (0.6% of their mean size) from canonical CCSD(T) on average, and at most 0.04 eV (3%), and bound every complex a little too weakly.", "charges_and_bond_orders": "Charges, Wiberg's bond orders (both in intrinsic atomic orbitals) and frontier levels are ωB97M-V's in SMD. Atoms are numbered by their lines in that point's own structure, and angles are in degrees.", "free_energies": "A free energy adds to each method's energy the zero-point and thermal terms of a rigid rotor and harmonic oscillator, with Grimme's free-rotor entropy for soft modes, at 1 mol/L. Each state is the lowest arrangement that was found for it, with no symmetry number or entropy of conformers, so values are for one bond. Changes of conformer and of hydrogen bonds, the moves of protons away from an intermediate's centre or within the reactants' and products' complexes, and a metal's uptake of water are all taken to be fast.", "barriers_and_rates": "The barrier is the largest rise in free energy along the path, from the separate reactants, their complex, or any intermediate that is reached before that rise's top. B3LYP-D4, with estimated thermal terms, judges which minima off the path are so reached. But where such a minimum seemed deep enough to raise the barrier, and its way in lay within about 30 kJ/mol of that top, ωB97M-V at 25 °C settles it for all methods. Every method's barrier is along the path that is lowest by ωB97M-V, which needn't be its own lowest. Rates are Eyring's, with no tunnelling or recrossing. The continuum is that of pure water at 25 °C at every temperature, which is a rough stand-in for a hot or concentrated bath, and its own entropy is counted in the energy. Bringing molecules together costs a gas's entropy here, so a barrier from the separate reactants probably grows too fast with temperature, by roughly 15 kJ/mol in 100 K, and these rates give no reliable activation energy."}, "known_errors": "These calculations missed their check against measurements, in every method. On 31 measured rates of molecules in water, ωB97M-V's barriers are 13 kJ/mol (17%) off on average, which is over a hundredfold in rate. It orders 49 of 53 clearly different pairs of molecules' rates rightly, but its differences are about as far off as the measured ones are large. Against 19 etch rates of Si, Ge and their compounds, each taken as one site's barrier, it's 27 kJ/mol (30%) off, and orders only 16 of 21 clear pairs rightly, so it doesn't predict selectivities. Its 22 activation energies are 30 kJ/mol (51%) too low on average. No molecule tested an oxidation, fluoride's attack on Si, or any bond of Si or Ge but Si–O, and nothing tested HfO₂, ZrO₂, a low-k film or any III–V compound but AlN. For Si–O bonds, ωB97M-V's barriers are 13 kJ/mol (19%) too high on average for four methylsiloxanes with H₃O⁺ and OH⁻, but 30 (30%) too low against six etch rates of silica. In our own tests, three new searches in place of the one, with an earlier and less thorough way of following them up, moved 102 barriers by 4 kJ/mol (6%) on average, 13 of them by over 10, and by at most 26. Converging and vibrating the structures again in a triple-zeta basis on every atom moved 21 smaller cases' barriers by 1.2 kJ/mol (1.4%) on average, and by at most 4. The forces leave out the grid's response. Adding it, on a finer grid, moved 34 structures' free energies by 0.3 kJ/mol on average (0.4% of a typical barrier), and by at most 3.", "separate_reactants": {"about": "The zero of every level is the cluster alone at 1 mol/L, and the etchant together with its waters at 1 mol/L, each in the continuum.", "cluster": {"centre": "Si2", "centre's_charge": 1.59, "centre's_neighbours": [{"atoms": "Si2–O5", "group": "O(Si), which leaves", "length_ang": 1.673, "bond_order": 0.7, "charge": -1.01, "hydrogen_bonds_accepted": 0}, {"atoms": "Si2–C1", "group": "CH₃", "length_ang": 1.865, "bond_order": 0.82, "charge": -0.92, "angle_from_the_leaving_atom": 108}, {"atoms": "Si2–C3", "group": "CH₃", "length_ang": 1.862, "bond_order": 0.84, "charge": -0.91, "angle_from_the_leaving_atom": 107}, {"atoms": "Si2–C4", "group": "CH₃", "length_ang": 1.865, "bond_order": 0.82, "charge": -0.92, "angle_from_the_leaving_atom": 108}], "highest_filled_eV": -10.222, "lowest_empty_eV": 1.002}, "etchant_with_its_waters": {"molecules": "H₃PO₄ + 3 H₂O", "highest_filled_eV": -11.023, "imaginary_modes_counted_as_real_per_cm": ["14i"]}}, "mechanism": "direct: no adduct of the new group was found to lie on the path", "lowest_path_found": [{"point": "the reactants' complex", "molecules": "Si₂C₃H₁₂O + H₃PO₄ + 3 H₂O", "free_energy_at_25_C_kJ_per_mol": {"ωB97M-V": 26.8, "PBE0-D3(BJ)": 21.9, "r²SCAN-D4": 22.8, "LC-ωPBE-D3(BJ)": 24.9, "ωB97M-V in C-PCM": 29.3}, "energy_without_thermal_terms_by_ωB97M-V_kJ_per_mol": -31.6, "centre": "Si2", "centre's_charge": 1.57, "centre's_neighbours": [{"atoms": "Si2–O5", "group": "O(Si), which leaves", "length_ang": 1.701, "bond_order": 0.66, "charge": -0.98, "hydrogen_bonds_accepted": 1}, {"atoms": "Si2–C1", "group": "CH₃", "length_ang": 1.862, "bond_order": 0.84, "charge": -0.91, "angle_from_the_leaving_atom": 108}, {"atoms": "Si2–C3", "group": "CH₃", "length_ang": 1.86, "bond_order": 0.84, "charge": -0.91, "angle_from_the_leaving_atom": 107}, {"atoms": "Si2–C4", "group": "CH₃", "length_ang": 1.858, "bond_order": 0.85, "charge": -0.9, "angle_from_the_leaving_atom": 106}], "imaginary_modes_counted_as_real_per_cm": ["13i"]}, {"point": "saddle 1", "what": "Between the two ends of its descents, Si2–O11 forms, Si2–O5 breaks, H31 moves from O12 to O5, H32 moves from O13 to O14 and H35 moves from O14 to O12.", "unstable_mode_per_cm": "544i", "that_mode_mostly_changes": ["O12–H31", "O5–H31"], "free_energy_at_25_C_kJ_per_mol": {"ωB97M-V": 104.7, "PBE0-D3(BJ)": 105.0, "r²SCAN-D4": 103.8, "LC-ωPBE-D3(BJ)": 104.4, "ωB97M-V in C-PCM": 112.3}, "energy_without_thermal_terms_by_ωB97M-V_kJ_per_mol": 49.1, "centre": "Si2", "centre's_charge": 1.5, "centre's_neighbours": [{"atoms": "Si2–O5", "group": "OH(Si), which leaves", "length_ang": 1.882, "bond_order": 0.44, "charge": -0.91, "hydrogen_bonds_accepted": 0}, {"atoms": "Si2–C1", "group": "CH₃", "length_ang": 1.869, "bond_order": 0.86, "charge": -0.89, "angle_from_the_leaving_atom": 95}, {"atoms": "Si2–C3", "group": "CH₃", "length_ang": 1.872, "bond_order": 0.86, "charge": -0.87, "angle_from_the_leaving_atom": 94}, {"atoms": "Si2–C4", "group": "CH₃", "length_ang": 1.873, "bond_order": 0.86, "charge": -0.88, "angle_from_the_leaving_atom": 95}, {"atoms": "Si2–O11", "group": "O(P)", "length_ang": 2.239, "bond_order": 0.23, "charge": -1.02, "hydrogen_bonds_accepted": 0, "angle_from_the_leaving_atom": 178}], "other_changing_bonds": [{"atoms": "O5–H31", "length_ang": 1.196, "bond_order": 0.42}, {"atoms": "O12–H31", "length_ang": 1.219, "bond_order": 0.41}, {"atoms": "O12–H35", "length_ang": 1.022, "bond_order": 0.66}, {"atoms": "O14–H35", "length_ang": 1.56, "bond_order": 0.18}]}, {"point": "the products' complex", "molecules": "SiC₃H₁₁PO₄ + SiH₄O + 3 H₂O", "free_energy_at_25_C_kJ_per_mol": {"ωB97M-V": 13.9, "PBE0-D3(BJ)": 5.7, "r²SCAN-D4": 7.3, "LC-ωPBE-D3(BJ)": 10.7, "ωB97M-V in C-PCM": 13.9}, "energy_without_thermal_terms_by_ωB97M-V_kJ_per_mol": -45.5, "centre": "Si2", "centre's_charge": 1.58, "centre's_neighbours": [{"atoms": "Si2–O5", "group": "OH(Si), which leaves", "length_ang": 4.444, "bond_order": 0, "charge": -0.9, "hydrogen_bonds_accepted": 1}, {"atoms": "Si2–C1", "group": "CH₃", "length_ang": 1.858, "bond_order": 0.84, "charge": -0.91}, {"atoms": "Si2–C3", "group": "CH₃", "length_ang": 1.856, "bond_order": 0.86, "charge": -0.91}, {"atoms": "Si2–C4", "group": "CH₃", "length_ang": 1.858, "bond_order": 0.84, "charge": -0.91}, {"atoms": "Si2–O10", "group": "O(P)", "length_ang": 1.707, "bond_order": 0.64, "charge": -0.96, "hydrogen_bonds_accepted": 0}]}], "barrier": {"at_25_C_kJ_per_mol": {"ωB97M-V": 104.7, "PBE0-D3(BJ)": 105.0, "r²SCAN-D4": 103.8, "LC-ωPBE-D3(BJ)": 104.4, "ωB97M-V in C-PCM": 112.3}, "range_over_the_methods_kJ_per_mol": 8.5, "that_range_as_percent_of_ωB97M-V's_barrier": 8, "by_ωB97M-V_it_runs": "from the separate reactants to saddle 1", "its_parts_by_ωB97M-V_kJ_per_mol": {"energy_in_a_vacuum": -0.1, "the_continuum": 49.2, "zero_point_energy": 0.5, "thermal_enthalpy": -0.7, "minus_T_times_entropy": 55.8}, "the_same_rise_by_the_structures'_B3LYP-D4_kJ_per_mol": 109.5}, "rates": [{"celsius": 25, "barrier_by_ωB97M-V_kJ_per_mol": 104.7, "log10_of_the_rate_per_second_with_1_mol_per_L_of_etchant": {"ωB97M-V": -5.5, "PBE0-D3(BJ)": -5.6, "r²SCAN-D4": -5.4, "LC-ωPBE-D3(BJ)": -5.5, "ωB97M-V in C-PCM": -6.9}, "log10_of_the_dilute_rate_constant_from_the_separate_reactants_by_ωB97M-V_L_per_mol_s": -5.5}, {"celsius": 80, "barrier_by_ωB97M-V_kJ_per_mol": 115.3, "log10_of_the_rate_per_second_with_1_mol_per_L_of_etchant": {"ωB97M-V": -4.2, "PBE0-D3(BJ)": -4.2, "r²SCAN-D4": -4.1, "LC-ωPBE-D3(BJ)": -4.1, "ωB97M-V in C-PCM": -5.3}}, {"celsius": 160, "barrier_by_ωB97M-V_kJ_per_mol": 130.7, "log10_of_the_rate_per_second_with_1_mol_per_L_of_etchant": {"ωB97M-V": -2.8, "PBE0-D3(BJ)": -2.8, "r²SCAN-D4": -2.7, "LC-ωPBE-D3(BJ)": -2.8, "ωB97M-V in C-PCM": -3.7}}], "net_reaction": {"about": "That bond's reaction with the neutral reagent, between separate molecules in the continuum with no explicit water, each at 1 mol/L but for water, which is pure. Against eight measured equilibria, ωB97M-V's net reactions are 28 kJ/mol (109%) too favourable for the four in which HF replaces a borate's OH, and 6 (47%) off on average for the rest.", "smiles": "C[Si](C)(C)O[SiH3] + O=P(O)(O)O >> C[Si](C)(C)OP(=O)(O)O + O[SiH3]", "free_energy_at_25_C_kJ_per_mol": {"ωB97M-V": -2.2, "PBE0-D3(BJ)": -2.0, "r²SCAN-D4": -0.6, "LC-ωPBE-D3(BJ)": -3.4, "CCSD(T)": -1.2, "ωB97M-V in C-PCM": 0.9}, "energy_without_thermal_terms_by_ωB97M-V_kJ_per_mol": -6.3}, "starts_in_the_search": 9495, "series": ["Si–OSiH₃, with OH or CH₃ on the centre, in which what changes is the number of CH₃ groups on the centre", "Si–OSiH₃, with F or CH₃ on the centre, in which what changes is the number of CH₃ groups on the centre", "Si–OSiH₃, with OSiH₃ or CH₃ on the centre, in which what changes is the number of CH₃ groups on the centre", "Si(CH₃)₂R–OSiH₃, in which what changes is the group R on the centre", "Si(CH₃)₃–OSiH₃ with each etchant"], "structures_ang": {"the separate cluster": ["C 0.764 1.252 1.228", "Si 0.421 -0.185 0.090", "C 1.201 -1.754 0.718", "C 0.972 0.202 -1.650", "O -1.230 -0.450 0.065", "Si -2.669 0.259 -0.264", "H 1.847 1.455 1.278", "H 0.409 1.042 2.251", "H 0.264 2.168 0.873", "H 2.298 -1.651 0.758", "H 0.963 -2.605 0.058", "H 0.844 -1.995 1.733", "H 0.472 1.108 -2.032", "H 0.740 -0.631 -2.334", "H 2.061 0.376 -1.682", "H -2.909 1.408 0.646", "H -3.740 -0.747 -0.069", "H -2.708 0.747 -1.667"], "the reactants' complex": ["C 1.452 3.732 -0.351", "Si 0.751 2.121 0.265", "C 0.890 1.969 2.114", "C -0.986 1.837 -0.328", "O 1.685 0.867 -0.405", "Si 3.294 0.706 -0.787", "O 0.003 -3.703 0.405", "P 0.463 -2.264 0.809", "O -0.620 -1.613 1.743", "O 0.432 -1.463 -0.567", "O 1.784 -2.269 1.473", "O -2.117 -1.454 -1.781", "O -2.987 -1.149 0.799", "O -2.135 -4.064 -0.982", "H 0.866 4.574 0.055", "H 1.416 3.790 -1.451", "H 2.499 3.869 -0.032", "H 0.525 0.986 2.451", "H 0.289 2.748 2.612", "H 1.936 2.082 2.443", "H -1.033 1.817 -1.428", "H -1.643 2.646 0.030", "H -1.383 0.884 0.053", "H 3.507 -0.704 -1.182", "H 3.640 1.608 -1.911", "H 4.131 1.041 0.389", "H 0.870 -0.563 -0.528", "H -1.553 -1.458 1.363", "H -1.173 -1.315 -1.559", "H -2.287 -0.973 -2.605", "H -2.280 -3.180 -1.395", "H -2.850 -1.196 -0.177", "H -3.602 -1.870 1.007", "H -2.913 -4.216 -0.422", "H -0.869 -3.826 -0.118"], "saddle 1": ["C 2.555 0.199 -1.302", "Si 0.848 0.173 -0.543", "C 0.709 0.532 1.290", "C -0.543 -0.622 -1.512", "O 0.409 1.931 -1.052", "Si 0.894 2.854 -2.356", "O 1.052 -2.704 2.519", "P 0.619 -2.929 0.983", "O 1.284 -4.336 0.567", "O -0.872 -3.035 0.998", "O 1.298 -1.925 0.098", "O -1.543 2.720 0.130", "O -2.563 -1.206 2.025", "O -3.237 0.784 0.329", "H 2.498 0.334 -2.396", "H 3.104 -0.731 -1.110", "H 3.140 1.039 -0.892", "H 1.566 0.098 1.824", "H -0.205 0.085 1.709", "H 0.686 1.612 1.491", "H -0.162 -1.472 -2.098", "H -1.019 0.092 -2.199", "H -1.314 -1.012 -0.831", "H 2.283 3.326 -2.160", "H -0.031 4.009 -2.425", "H 0.811 2.056 -3.601", "H 1.995 -2.500 2.634", "H 0.898 -5.101 1.026", "H -1.914 -1.859 1.651", "H -1.281 2.998 1.023", "H -0.551 2.326 -0.461", "H -2.973 0.056 0.955", "H -2.124 -0.838 2.806", "H -4.105 1.087 0.635", "H -2.211 1.956 0.244"], "the products' complex": ["C 1.603 -0.997 -1.007", "Si 1.225 0.822 -0.983", "C 1.922 1.700 -2.462", "C 1.713 1.625 0.620", "O -0.537 -0.563 2.855", "Si 0.726 -1.525 3.320", "O -2.196 1.864 0.488", "P -1.763 0.633 -0.367", "O -2.898 0.553 -1.434", "O -0.464 1.012 -1.149", "O -1.576 -0.622 0.431", "O -1.085 2.102 2.785", "O -1.417 -2.919 -1.072", "O -2.667 -1.466 -2.998", "H 1.212 -1.468 -1.924", "H 1.165 -1.511 -0.139", "H 2.695 -1.150 -0.982", "H 3.023 1.641 -2.453", "H 1.636 2.764 -2.464", "H 1.563 1.242 -3.399", "H 1.240 1.117 1.474", "H 2.806 1.574 0.754", "H 1.412 2.685 0.637", "H 0.924 -1.282 4.767", "H 0.412 -2.957 3.082", "H 1.970 -1.186 2.585", "H -1.732 1.978 1.400", "H -2.814 -0.228 -2.099", "H -0.907 -0.643 1.930", "H -0.784 1.175 2.954", "H -0.271 2.625 2.716", "H -1.416 -2.144 -0.461", "H -0.481 -3.079 -1.267", "H -2.067 -1.286 -3.738", "H -2.173 -2.087 -2.399"]}, "run_times": ["search by a learned potential (OrbMol-v2) plus a model of solvation (35 atoms): 1,266 s on 32 vCPUs (AMD EPYC).", "convergence of saddles, with the descents to their ends, by B3LYP-D4 in C-PCM water, in PySCF, 3 runs (35 atoms): 871 to 2,246 s each on 16 vCPUs (AMD EPYC).", "relaxation of the lowest candidates by B3LYP-D4 in C-PCM water, in PySCF, 2 runs (35 atoms): 690 to 720 s each on 16 vCPUs (AMD EPYC).", "vibrations by B3LYP-D4 in C-PCM water, in PySCF, 3 runs (35 atoms): 1,005 to 1,080 s each on 32 vCPUs (AMD EPYC, Intel Xeon).", "search by a learned potential (OrbMol-v2) plus a model of solvation, 3 runs (17 to 20 atoms): 193 to 428 s each on 16 vCPUs (AMD EPYC, Intel Xeon).", "relaxation of the lowest candidates by B3LYP-D4 in C-PCM water, in PySCF, 4 runs (6 to 18 atoms): 17 to 288 s each on 4 vCPUs (AMD EPYC).", "vibrations by B3LYP-D4 in C-PCM water, in PySCF, 3 runs (17 to 20 atoms): 165 to 511 s each on 16 vCPUs (AMD EPYC).", "search by a learned potential (OrbMol-v2) plus a model of solvation, 2 runs (6 to 8 atoms): 18 to 161 s each on 4 vCPUs (AMD EPYC).", "vibrations by B3LYP-D4 in C-PCM water, in PySCF, 2 runs (6 to 8 atoms): 21 to 79 s each on 4 vCPUs (AMD EPYC).", "relaxation of the lowest candidates by B3LYP-D4 in C-PCM water, in PySCF (20 atoms): 252 s on 8 vCPUs (Intel Xeon).", "def2-TZVPD single points in PySCF, in four functionals in SMD water, and in ωB97M-V also in C-PCM and a vacuum, 3 runs (35 atoms): 898 to 1,580 s each on 8 vCPUs (AMD EPYC, Intel Xeon).", "def2-TZVPD single points in PySCF, in four functionals in SMD water, and in ωB97M-V also in C-PCM and a vacuum, 5 runs (6 to 20 atoms): 39 to 411 s each on 4 vCPUs (AMD EPYC)."]}